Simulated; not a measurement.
{"formula": "Mg15In4Sn", "space_group": "P4/mmm", "property": "relaxed structure and formation energy", "method": {"name": "r²SCAN", "program": "dft", "known_error": "On alloys and other crystals with few anions or none in our tests, it missed measured formation enthalpies by 0.05 eV per atom and volumes by 1.5% on average. Its competing phases and elements may have used any of our builds. Put on one zero, their energies agreed within 0.13 meV per atom in nine of ten, but about one magnetic run in fifty ended in another state."}, "notes": ["A learned potential took the relaxation's first steps, and DFT finished it. No distortion of lower symmetry was looked for, except any that an order of spins or orbitals brings, so the crystal may be unstable against one.", "The values with spin–orbit coupling rest on a further run, with no atom moved. All the others leave it out.", "The hull is built from a list of measured and predicted phases of these elements, in the same method. Most of those were relaxed by a learned potential and then loosely by DFT, which in a few left the potential's cell as it was.", "The states at the Fermi level are averaged over about 0.1 eV.", "A label such as Mg1 counts that element's sites, in the structure's order.", "The formation energy is relative to hcp Mg, tetragonal In and grey Sn.", "Our list of phases has no other structure of this formula, so none was compared.", "r²SCAN puts grey tin, the reference for Sn, about 0.1 eV per atom too far below white tin, the metal (against the real difference in Mehl et al., arXiv:2010.07168). So a metal's formation energy can be about 0.1 eV too high for each Sn atom, as our fit to measured intermetallics also finds, with a wide scatter. That changes its energy above the hull only where elemental Sn is a competing phase."], "values": {"formation_energy_eV_per_atom": -0.116, "energy_above_hull_meV_per_atom": 12, "cohesive_energy_eV_per_atom": 2.04, "band_gap_eV": 0.0, "states_at_fermi_level_per_eV_per_atom": 0.38, "unenhanced_sommerfeld_coefficient_mJ_per_K2_per_mol_of_atoms": 0.91, "density_g_per_cm3": 3.53, "volume_Å3_per_atom": 22.2, "magnetic_order": "none", "formation_energy_with_spin_orbit_eV_per_atom": -0.117, "band_gap_with_spin_orbit_eV": 0.0, "states_at_fermi_level_with_spin_orbit_per_eV_per_atom": 0.38, "dimensions_of_bonding": 3, "is_polar": false, "nearest_neighbours_Å": {"Mg–In": 3.15, "Mg–Mg": 3.15, "Mg–Sn": 3.15}, "neighbours": {"Mg1": "4 Sn at 3.15 Å and 8 Mg at 3.16 Å", "Mg2, Mg3, Mg4 and Mg6": "8 Mg at 3.15 to 3.16 Å and 4 In at 3.15 to 3.16 Å [cuboctahedron]", "Mg5": "8 Mg (6 at 3.15 and 2 at 3.16 Å), 2 In at 3.16 Å and 2 Sn at 3.16 Å [cuboctahedron]", "In1 and In2": "12 Mg at 3.15 to 3.16 Å [cuboctahedron]", "Sn": "12 Mg (4 at 3.15 and 8 at 3.16 Å) [cuboctahedron]"}, "lowest_mixture_of_other_formulas": [{"formula": "Mg3In", "space_group": "Pm-3m", "share_of_atoms": 0.8, "formation_energy_eV_per_atom": -0.111, "structure_is_from": "the Materials Project"}, {"formula": "Mg2Sn", "space_group": "Fm-3m", "share_of_atoms": 0.15, "formation_energy_eV_per_atom": -0.26, "structure_is_from": "the Materials Project"}, {"formula": "Mg", "share_of_atoms": 0.05}], "energy_above_that_mixture_meV_per_atom": 12}, "structure": {"cell": {"a": 4.454, "c": 22.373}, "sites": [["Mg", "1a", 0, 0, 0], ["Mg", "2e", 0, 0.5, 0.5], ["Mg", "2g", 0, 0, 0.1997], ["Mg", "2g", 0, 0, 0.3998], ["Mg", "4i", 0, 0.5, 0.1004], ["Mg", "4i", 0, 0.5, 0.2996], ["In", "2h", 0.5, 0.5, 0.2003], ["In", "2h", 0.5, 0.5, 0.4], ["Sn", "1c", 0.5, 0.5, 0]], "relaxed_in": "r²SCAN", "before_relaxation": {"source": "a calculated one from the Alexandria database", "space_group": "P4/mmm", "cell": {"a": 4.519, "c": 22.175}, "sites": [["Mg", "1a", 0, 0, 0], ["Mg", "2e", 0, 0.5, 0.5], ["Mg", "2g", 0, 0, 0.1997], ["Mg", "2g", 0, 0, 0.3998], ["Mg", "4i", 0, 0.5, 0.1003], ["Mg", "4i", 0, 0.5, 0.2995], ["In", "2h", 0.5, 0.5, 0.2006], ["In", "2h", 0.5, 0.5, 0.4001], ["Sn", "1c", 0.5, 0.5, 0]]}}, "notes_on_the_results": {"notes": ["The relaxed crystal is itself among the listed phases, one from Alexandria.", "No moments survive from a start with parallel spins."]}, "run_times": {"relaxation_and_ground_state": ["The learned potential PET-MAD, first guess at the structure, which DFT may not use (20 atoms): 15 s on 4 vCPUs (AMD EPYC).", "r²SCAN single point, 3 runs (20 atoms): from 16 s (72 k-points, light settings) to 29 s (72 k-points, spin-polarised, light settings) on 4 vCPUs (AMD EPYC), summing to 63 s.", "r²SCAN single point (20 atoms, 484 k-points): 16 s on 16 vCPUs (AMD EPYC).", "r²SCAN relaxation, 2 runs (20 atoms, 5 steps): 13 s (98 k-points) and 24 s (484 k-points) on 16 vCPUs (AMD EPYC).", "r²SCAN single point with band energies (20 atoms, 98 k-points, bands at 75 k-points): 17 s on 16 vCPUs (Intel Xeon).", "r²SCAN single point with density of states (20 atoms, 50 k-points, 400-point k-mesh for the density of states): 15 s on 16 vCPUs (AMD EPYC).", "r²SCAN+SOC single point with density of states (20 atoms, 50 k-points, 400-point k-mesh for the density of states): 29 s on 16 vCPUs (AMD EPYC).", "Together these used 36 vCPU-minutes."]}}